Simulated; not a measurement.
{"formula": "Pd6Ge2Sb", "space_group": "P-62m", "property": "Bader charges", "method": {"name": "r²SCAN, with Bader's analysis of the density", "program": "our DFT code", "known_error": "In our tests on over 100 crystals, our DFT code's and VASP's mean charges of an element differed by 0.01 e in the median, and by about 0.3 e at most, in perchlorates, where our DFT code's match a calculation with all the electrons."}, "notes": ["Sites are numbered by element in the order of the structure's list, and are given only where an element's atoms differ by 0.05 e or more.", "A Bader charge is not an oxidation state: in a salt it's usually smaller, and in an alloy it also counts how the atoms share the space.", "Our own script averages the atoms' charges, and gives any maximum of the density on a bond between two like atoms of a non-metal or metalloid to those atoms.", "Electrons between the atoms, as in an electride, count as an atom's unless the density has a maximum there.", "The values leave out spin–orbit coupling."], "structure": {"cell": {"a": 7.057, "c": 3.314}, "sites": [["Pd", "3f", 0.2996, 0, 0], ["Pd", "3g", 0.6202, 0, 0.5], ["Ge", "2c", "1/3", "2/3", 0], ["Sb", "1b", 0, 0, 0.5]], "relaxed_in": "r²SCAN", "starting_structure": "a calculated one from the Alexandria database"}, "values": {"mean_charges_e": {"Pd": -0.23, "Ge": 0.41, "Sb": 0.55}, "charges_of_unlike_sites_e": {"Pd1": -0.28, "Pd2": -0.18}, "mean_basin_volumes_Å3": {"Pd": 16.4, "Ge": 14.0, "Sb": 16.5}}, "ground_state": {"method": "r²SCAN", "program": "our DFT code", "energy_above_hull_meV_per_atom": 36, "magnetic_order": "none"}, "run_times": {"this_property": ["Our DFT code, r²SCAN single point with Bader charges (9 atoms, 735 k-points): 33 s on 4 vCPUs (AMD EPYC)."]}}